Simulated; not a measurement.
{"series": "Capture at the levels of v_Zn in zinc-blende ZnTe", "what_changes": "the charge", "about": "These values are gathered from the members' own records, and the series may have further members that aren't given here. A pair of members is compared in the methods that have both. The methods disagree on it if two put it in opposite orders, each by more than any stated margin, and it's otherwise too close to tell if one is within that margin. Signs are counted likewise. A percentage is null where the mean size is within the margin. Agreement between methods doesn't show that they're right.", "quantities": [{"quantity": "the level above the valence band, in eV", "methods_and_checks": ["DFT, in supercells of 120 to 224 sites, with the screened hybrid HSE06, r²SCAN with 1/ε∞ of exact exchange (DD-r²SCAN), the middle-range hybrid HISS and plain r²SCAN. Each has its own band edges and its own curves, along the line between the two charges' minima. A small v is a vacancy. HSE06's levels passed their lab check, missing 55 measured ones, mostly in Si, Ge and GaN, by 0.13 eV on average (10% of the gap), while HISS's and r²SCAN's failed it. HSE06's differences within a host missed by 0.14 eV, nearly their own mean size, its only three in oxides were about 0.4 eV too shallow, and no gate oxide or silicon nitride was checked."], "members": [{"member": "(0/-1)", "note": "Its own record has further notes. It's outside the gap in r²SCAN.", "HSE06": 0.29, "DD-r²SCAN": 0.24, "HISS": 0.46, "r²SCAN": -0.24}, {"member": "(-1/-2)", "HSE06": 0.46, "DD-r²SCAN": 0.55, "HISS": 0.56, "r²SCAN": 0.34}], "agreement": {"margin": 0.03, "all methods": {"on_each_pair's_order": {"disagree": 0}}, "DD-r²SCAN against HSE06": {"on_each_member's_sign": {"disagree": 0}, "on_each_pair's_order": {"disagree": 0}, "mean_difference": 0.02, "mean_absolute_difference_as_percent_of_the_mean_size": 18.7, "mean_absolute_difference_in_changes_between_members_as_percent_of_their_mean_size": 82.4}, "HISS against HSE06": {"on_each_member's_sign": {"disagree": 0}, "on_each_pair's_order": {"disagree": 0}, "mean_difference": 0.135, "mean_absolute_difference_as_percent_of_the_mean_size": 36.0, "mean_absolute_difference_in_changes_between_members_as_percent_of_their_mean_size": 41.2}, "r²SCAN against HSE06": {"on_each_pair's_order": {"disagree": 0}, "mean_difference": -0.325, "mean_absolute_difference_as_percent_of_the_mean_size": 86.7, "mean_absolute_difference_in_changes_between_members_as_percent_of_their_mean_size": 241.2}}}, {"quantity": "the mean of the two charges' relaxation energies, in eV", "methods_and_checks": ["DFT, in supercells of 120 to 224 sites, with the screened hybrid HSE06, r²SCAN with 1/ε∞ of exact exchange (DD-r²SCAN), the middle-range hybrid HISS and plain r²SCAN. Each has its own band edges and its own curves, along the line between the two charges' minima. A small v is a vacancy. These missed their lab check: 20 in HSE06, mostly in GaN, were too large by 0.17 eV on average (53% of their mean), as an offset and not a factor, though changes within a host were good to 28%."], "members": [{"member": "(0/-1)", "note": "Its own record has further notes. HSE06's, DD-r²SCAN's, HISS's and r²SCAN's rest on an extended curve."}, {"member": "(-1/-2)", "note": "HSE06's, DD-r²SCAN's and HISS's rest on an extended curve.", "HSE06": 0.13, "DD-r²SCAN": 0.13, "HISS": 0.22, "r²SCAN": 0.07}]}, {"quantity": "the classical barrier to capturing a hole, in eV, where the level is in the gap and the curves give one under 2.5", "methods_and_checks": ["DFT, in supercells of 120 to 224 sites, with the screened hybrid HSE06, r²SCAN with 1/ε∞ of exact exchange (DD-r²SCAN), the middle-range hybrid HISS and plain r²SCAN. Each has its own band edges and its own curves, along the line between the two charges' minima. A small v is a vacancy. These missed their lab check: half of 16 in HSE06 were 0.12 to 2.3 eV where the measured activation energy is under 0.09, so a high one doesn't show that the real capture is slow."], "members": [{"member": "(0/-1)", "note": "Its own record has further notes. HSE06's is 0.2 to 0.4, by where the extension begins. DD-r²SCAN's and HISS's rest on an extended curve."}, {"member": "(-1/-2)", "note": "HSE06's, DD-r²SCAN's, HISS's and r²SCAN's rest on an extended curve."}]}]}